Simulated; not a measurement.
{"formula": "Li3SbS3", "space_group": "Pna2_1", "property": "band gap under pressure", "method": {"name": "r²SCAN, from cells of slightly less and more volume with the shape and atoms relaxed, at 0 K", "program": "dft", "known_error": "In our tests of r²SCAN on nine mostly stiff crystals without moments, the gap's dE/d ln V was on average 1.0 eV from the measured one and its dE/dP 7 meV per GPa, though a soft crystal's error per GPa can be many times that."}, "notes": ["The slopes leave out spin–orbit coupling, which can change them.", "The remaining notes are on the crystal's structure and ground state.", "The gap in r²SCAN is typically 20 to 30% too narrow, by our tests."], "caution": "Some of these results are doubtful; see the notes after them.", "values": {"gap_slope_with_pressure_meV_per_GPa": -25.4, "gap_slope_with_log_volume_eV": 0.7, "least_direct_gap_slope_with_log_volume_eV": 0.76, "hydrostatic_bulk_modulus_GPa": 27.6}, "structure": {"cell": {"a": 8.005, "b": 6.796, "c": 10.128}, "sites": [["Li", "4a", 0.06, 0.0436, 0], ["Li", "4a", 0.0888, 0.3458, 0.4585], ["Li", "4a", 0.2431, 0.3747, 0.1588], ["Sb", "4a", 0.2368, 0.3948, 0.7751], ["S", "4a", 0.0368, 0.1384, 0.2663], ["S", "4a", 0.1607, 0.696, 0.4583], ["S", "4a", 0.178, 0.7041, 0.0818]], "relaxed_in": "r²SCAN", "starting_structure": "a calculated one from the Materials Project"}, "ground_state": {"method": "r²SCAN", "program": "dft", "energy_above_hull_meV_per_atom": 0, "band_gap_eV": 2.69, "band_gap_with_spin_orbit_eV": 2.66, "magnetic_order": "none"}, "notes_on_the_results": {"notes": ["With 2% less and more volume (steps of 0.02 in ln V), and the shape and atoms relaxed, the pressure changes by +0.57 and −0.53 GPa, which is a bulk modulus of 27.6 GPa. Each 1% of volume changes a by 0.52%, b by 0.20% and c by 0.28%.", "The r²SCAN gap changes by −14 meV when squeezed and by +14 meV when stretched, so dE/d ln V is 0.70 eV and dE/dP is −25.4 meV per GPa.", "The least direct gap changes by −16 meV when squeezed and by +15 meV when stretched, so its dE/d ln V is 0.76 eV and its dE/dP is −27.6 meV per GPa.", "A slope of under 1 eV in the volume is within the method's error, so even its sign is unsure.", "The remaining notes are on the crystal's structure and ground state.", "Learned potentials relaxed some other structures of this formula and put them higher, and DFT didn't calculate them, so one may still be lower."]}, "run_times": {"this_property": ["r²SCAN relaxation in a fixed cell, 6 runs (28 atoms, 72 k-points): from 24 s (3 steps) to 38 s (5 steps) on 16 vCPUs (AMD EPYC), summing to 3.0 min.", "r²SCAN single point with band energies, 3 runs (28 atoms, 24 k-points, bands at 38 k-points): 18 s each on 16 vCPUs (AMD EPYC), summing to 54 s.", "Together these used 63 vCPU-minutes."]}}